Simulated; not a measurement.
{"formula": "Na2PuSnTe4", "space_group": "P2/m", "property": "electric field gradients and quadrupole couplings", "method": {"name": "r²SCAN+rVV10", "program": "dft", "known_error": "In our tests on 74 crystals, none a known magnet or with a U, 83 quadrupole couplings lay typically 10% from the measured ones, but small ones can be far off, and in four salts with nearly degenerate d orbitals Fe's Mössbauer splittings were mostly 1.6 to 3 times too large."}, "notes": ["The gradients are for atoms at rest. Vzz is the tensor's principal value of largest size. A coupling is the size of eQVzz/h, for the isotope's tabulated quadrupole moment Q (Stone, IAEA, INDC(NDS)-0833, 2021). A site's number counts its element's sites in the structure's order.", "Spin–orbit coupling is left out, which can move the gradients at and beside Pu, Sn and Te. In our tests it moved some heavy elements' by next to nothing, and Bi's in Bi₂Se₃ by over half.", "The remaining notes are on the crystal's structure and ground state.", "A partly filled 5f shell has several states in r²SCAN, and a calculation can end in one that is up to 0.1 eV per atom above the lowest, with another gap and another ranking of the magnetic orders. In our tests, r²SCAN's volumes for metals with moments on plutonium ran from 6% too small to 10% too large.", "The ground state's moments on plutonium are the spins alone, without the orbital moments that spin–orbit coupling brings. The real moments on plutonium, and their order, may be quite different, and in many such metals they vanish.", "DFT can miss strong correlation in the 5f bands of plutonium, so the real states at the Fermi level may be quite different.", "r²SCAN+rVV10 can give a metal moments that are too large, or that the real one lacks, and can choose the wrong order."], "caution": "Some of these results are doubtful; see the notes after them.", "values": {"sites": {"Na1": {"Vzz_1e21_V_per_m2": -0.17, "asymmetry": 0.57, "isotope": "23Na", "quadrupole_coupling_size_MHz": 0.431, "highest_NQR_line_MHz": 0.227}, "Na2": {"Vzz_1e21_V_per_m2": -0.06, "asymmetry": 0.49, "Vzz_axis": "at 46° to its shortest bond (to Te)", "isotope": "23Na", "quadrupole_coupling_size_MHz": 0.152, "highest_NQR_line_MHz": 0.079}, "Pu": {"Vzz_1e21_V_per_m2": null}, "Sn": {"Vzz_1e21_V_per_m2": 1.9, "asymmetry": 0.13}, "Te1": {"Vzz_1e21_V_per_m2": 23.4, "asymmetry": 0.03}, "Te2": {"Vzz_1e21_V_per_m2": -27.0, "asymmetry": 0.02}}}, "structure": {"cell": {"a": 7.797, "b": 4.404, "c": 7.789, "beta": 108.97}, "sites": [["Na", "1a", 0, 0, 0], ["Na", "1f", 0, 0.5, 0.5], ["Pu", "1e", 0.5, 0.5, 0], ["Sn", "1g", 0.5, 0, 0.5], ["Te", "2m", 0.2635, 0, 0.7493], ["Te", "2n", 0.2646, 0.5, 0.2579]], "relaxed_in": "r²SCAN+rVV10", "starting_structure": "a calculated one from the Alexandria database"}, "ground_state": {"method": "r²SCAN+rVV10", "program": "dft", "energy_above_hull_meV_per_atom": 22, "magnetic_order": "ferrimagnetic", "kind_of_order_is_decided_in_this_method": false}, "notes_on_the_results": {"notes": ["In 10²¹ V/m², Vzz comes out as +8.86 (asymmetry 0.53) at Pu. That isn't given as a value, since the f shell may be partly filled, and this calculation can't be relied on for which of its orbitals are filled.", "At Sn, Te1 and Te2, a coarser mesh of k-points may change the gradient by up to a quarter, or by 0.04 × 10²¹ V/m² where it is small.", "The gradients are those of the magnetic state, whose order, uneven filling of the orbitals or slight distortion can give a site a gradient or an asymmetry that the structure's symmetry forbids. Where it makes a site's atoms differ, the largest is given. Vzz runs from −0.171 to −0.151 at Na1, from +22.2 to +23.4 at Te1 and from −27.0 to −24.0 at Te2. An NQR line leaves out the hyperfine field of that order, which would split it.", "The remaining notes are on the crystal's structure and ground state.", "Its opposed Pu moments are equal, as in an antiferromagnet, and it counts as ferrimagnetic only because the cell that was calculated lacks the symmetry that relates their sites in the structure that is given.", "In its magnetic order, a distortion shifts atoms by up to 0.02 Å, which is averaged out in the structure that is given.", "Spin–orbit coupling takes the ground state's density of states at the Fermi level from 0.38 to 0.51 per eV per atom."]}, "run_times": {"this_property": ["r²SCAN+rVV10 single point with electric field gradients, with its SCF unconverged, 2 runs (16 atoms, spin-polarised): 9.4 min (210 k-points) and 21 min (384 k-points) on 16 vCPUs (Intel Xeon).", "r²SCAN+rVV10 single point with electric field gradients, 2 runs (16 atoms, spin-polarised): 12 min (210 k-points) and 23 min (384 k-points) on 32 vCPUs (Intel Xeon).", "Together these used 27 vCPU-hours."]}}